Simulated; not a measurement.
{"formula": "V2O5", "space_group": "Cc", "property": "point defect", "of": {"defect": "Si on V's site", "site": ["V", "4a", 0, 0.1266, 0]}, "method": {"name": "r²SCAN supercell at one k-point, searched from several starting structures in PBEsol, relaxed in VASP, given its energies by single points in our DFT code, corrected for its size, and set against HSE06's band edges", "program": "VASP 6.6.1 for the supercells' structures, with our DFT code for their energies, our DFT code for the band edges and the permittivity, and pydefect 0.10.1 for the correction", "known_error": "Twenty-four acceptors' levels were 0.26 eV from measured ones on average, and mostly too deep, and localised holes were up to 0.8 eV too deep; formation energies were 0.5 eV off for Schottky and Frenkel pairs, nearly all in halides, and a like calculation of neutral oxygen vacancies was 0.8 eV off. All those tests but the oxygen vacancies' had VASP's energies for the supercells, and not our DFT code's. The cells weren't relaxed again in our DFT code, which would usually change the energies only slightly. A capture's relaxation and emission peak are more sensitive to that."}, "notes": ["O₂ is taken as no richer than at 1000 K and 1 bar, and all else is at 0 K.", "The remaining notes are on the crystal's structure and ground state.", "The gap in r²SCAN is typically 20 to 30% too narrow, by our tests."], "caution": "Some of these results are doubtful; see the notes after them.", "values": {"host_band_gap_eV": 2.98, "stable_charges": [1, 0, -1], "transition_levels": [{"charges": "+1/0", "above_valence_band_eV": null, "below_conduction_band_eV": null}, {"charges": "0/-1", "above_valence_band_eV": 0.77, "below_conduction_band_eV": 2.2, "kind": "hole localised at the defect"}], "formation_energy_with_fermi_level_at_valence_band_top_eV": {"+1": null, "0": 2.41, "-1": 3.18}, "formation_energy_with_fermi_level_in_mid_gap_eV": 1.69, "growth_for_these_energies": {"favours_the_defect": "most", "chemical_potentials_from_elements_at_0_K_eV": {"Si": -6.86, "V": -5.87}, "in_equilibrium_with": ["O₂ gas at 1000 K and 1 bar", "solid SiO₂ from the Materials Project"]}, "unpaired_electrons": {"+1": null, "0": 1, "-1": 0}, "capture_of_a_carrier": {"charge_before": 0, "captures": "electron", "zero_phonon_line_eV": 2.2, "relaxation_energy_eV": 1.12, "mean_phonon_energy_meV": 64, "huang_rhys_factor": 17.5, "classical_barrier_to_nonradiative_capture_eV": 0.26, "emission_peak_if_radiative_eV": 1.09, "emission_width_at_300_K_eV": 0.68}}, "structure": {"cell": {"a": 7.603, "b": 7.31, "c": 7.568, "beta": 116.41}, "sites": [["V", "4a", 0, 0.1266, 0], ["V", "4a", 0.2024, 0.2708, 0.7061], ["O", "4a", 0.1191, 0.2632, 0.9038], ["O", "4a", 0.1623, -0.0197, 0.1732], ["O", "4a", 0.3306, 0.5039, 0.3222], ["O", "4a", 0.3906, 0.245, 0.6119], ["O", "4a", 0.5167, 0.1575, 0.0203]], "relaxed_in": "r²SCAN", "starting_structure": "a calculated one from the Open Quantum Materials Database"}, "ground_state": {"method": "r²SCAN", "program": "our DFT code", "energy_above_hull_meV_per_atom": 15, "magnetic_order": "none"}, "notes_on_the_results": {"notes": ["Charges from +3 to −1 were calculated, in a supercell of 70 atoms whose images lie 10.5 Å apart. There, at one mean-value k-point, away from Γ, VASP relaxed 15 defect structures with PBEsol, and then, with r²SCAN, the best at each charge that the defect held. A relaxation stops, often at its first step in the second functional, once it is predicted to gain under 4 meV more in the first or 8 meV in the second, and that gain is counted. One that runs out of steps may have up to 50 meV left. The size correction (after Kumagai and Oba) uses a static permittivity of 16 to 34 by axis. Of two sites it is on the one that is lowest at a charge of −1, by 1.03 eV in PBEsol. Its other charges were started only there, and on another site its levels may differ.", "Aligned by the mean electrostatic potential, HSE06's valence-band top lies 0.62 eV below r²SCAN's, and its conduction-band bottom 0.49 eV above r²SCAN's, whose gap is 1.86 eV with the supercell's settings. Unless it is said below, a deep level stays put while those edges move, so its depth changes by that edge's shift.", "The formation energies and levels are from single points in our DFT code with r²SCAN, at the same k-point, on the structures that VASP relaxed: the perfect cell's and the defect's at charges of +1 and −1, and also as the trapped hole distorts it. The elements' energies are our DFT code's too, as the chemical potentials are. The structures, the spins, the orbitals that decide which states count and the relaxation that follows a capture are VASP's. So are r²SCAN's own gap and band edges above, and the energy by which the perfect crystal traps a carrier, which therefore compares only roughly with the energies here. Any other structure's energy is VASP's, plus the two codes' difference at the nearest of those charges.", "The level (+1/0) isn't settled, since if the localised hole comes out too deep, it comes out too near the valence band. At the level (0/−1) the hole is localised on a single O (one with 1 Si and 1 V neighbours). Its energy is taken from the orbital that it empties, in the distorted cell with that orbital filled, since r²SCAN would spread it out, and moves with the valence-band top from r²SCAN to HSE06.", "At a charge of −1, it has 4 O at 1.62 to 1.65 Å, where V had 4 O at 1.68 to 1.72 Å. At a charge of +1, it has 4 O at 1.57 to 1.69 Å, where V had 4 O at 1.68 to 1.72 Å, and lies 0.3 Å off the site, and one O atom has moved 0.8 Å off its site. At a charge of 0 the defect has the localised hole. 60% of its orbital is on one O, with 21% in all on two more O nearby. The first O's bond to Si, of 1.63 Å, lengthens by 0.02 Å, and its bond to V, of 1.81 Å, lengthens by 0.20 Å.", "At a charge of 0 the defect can capture an electron from the conduction-band bottom, which frees 2.20 eV. The atoms then move, by 2.6 amu^½ Å in mass-weighted distance, and give 1.12 eV to phonons, so the emission peaks at 1.09 eV. Of that relaxation, 0.30 eV is the correction for the cell's size, mostly for the ions' polarisation beyond it. The motion and its forces are only those within the cell. By the forces that set off that motion, the phonons' mean energy is 64 meV, and so the Huang–Rhys factor is 18. That makes the band 0.63 eV wide at half its height in the cold, and 0.68 eV at 300 K. The two states' parabolas cross 0.26 eV up, which is the classical barrier to capture without light. Any error in HSE06's gap passes into these energies. Stiff modes rule the phonons' mean energy, so the Huang–Rhys factor is a lower bound. The electron is taken from its band's edge, though by this method it first traps itself in this crystal, by 0.19 eV, which would lower the zero-phonon line by as much. In our tests in GaN, this method's emission peaks were 0.15 to 0.9 eV too low.", "By this method a hole also traps itself in the perfect crystal, by 0.35 eV, so no more than the rest of its depth binds it to the defect.", "The charge 0 is stable by only 0.28 eV, which is within this method's error, so it may not be stable at all. This Si has no valence electron left to give once the defect's charge is −1, so at +1 the further holes are on the host's atoms. Only the nearest neighbours are listed, so longer bonds may be left out. In such a compound of V, HSE06's gap may be too wide as well as too narrow, and the levels' depths err with it. The edges' error also passes into the formation energies of charged states, and of those with a shallow or localised carrier.", "With two or more holes, this defect may have a lower structure than the search found, since two O atoms can then bond, and not every pair was tried. So the values that this is likeliest to change aren't given, and the others are for the structures that were found.", "The remaining notes are on the crystal's structure and ground state.", "The crystal lies 15 meV per atom above another structure of this formula, one from our own calculations in space group P4/n."]}, "run_times": {"this_property": ["Our DFT code, r²SCAN single point (14 atoms, 63 k-points): 11 s on 4 vCPUs (AMD EPYC).", "Our DFT code, HSE06 single point with band energies (14 atoms, 63 k-points, bands at 2 k-points): 73 s on 16 vCPUs (AMD EPYC).", "Our DFT code, r²SCAN single point with band energies (14 atoms, 96 k-points, bands at 4 k-points): 15 s on 4 vCPUs (AMD EPYC).", "Our DFT code, r²SCAN DFPT Γ-point phonons, permittivity and Born charges with their ground state (14 atoms, 100 k-points, further k-points of its own for the field's response): 50 s on 16 vCPUs (AMD EPYC).", "pydefect, finite-size charge corrections, 23 runs: 2 to 3 s each on 4 vCPUs, summing to 56 s.", "Our DFT code, r²SCAN single point, 4 runs (70 atoms, 1 k-point): from 14 s to 35 s (both of those: charged cell) on 4 vCPUs (Intel Xeon), summing to 1.8 min.", "Our DFT code, r²SCAN single point with band energies (14 atoms, 96 k-points, bands at 15 k-points): 14 s on 4 vCPUs (Intel Xeon).", "Its runs, timed or not, include those on the perfect crystal, and any on an element, but not those behind its hull of competing phases."]}}